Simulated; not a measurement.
{"formula": "Ti2TaMo2", "space_group": "R-3m", "property": "phonon-limited electrical resistivity", "method": {"name": "An attempt at harmonic phonons and their coupling to the electrons by linear response in r²SCAN, without spin–orbit coupling, and then at the Boltzmann equation, whose result our own script scales to the converged plasma energy", "program": "dft", "known_error": "In our tests it gave 0.35 to 1.6 times the measured resistivities of 37 compounds, and typically 0.85 times."}, "notes": ["Its metals are perfectly ordered here, and a real alloy of them may not be. The resistivity is the ordered model's. Scattering by disorder is left out, and can far outweigh the phonons', so the disordered alloy's may be many times higher.", "The DFT code relaxed the crystal again in r²SCAN, where its volume is the same. Linear response gave its harmonic phonons and their coupling to the electrons, on a mesh that stands for a supercell 11 Å wide. The electrons' smearing of 0.4 eV, with which the phonons were calculated, can hide a weak charge-density wave. For the sums over the Fermi surface, the phonons and their coupling were interpolated onto a much denser mesh.", "Spin fluctuations are left out, and if they are strong here they would add to the resistivity. Spin–orbit coupling is left out, which may matter with Ta."], "caution": "Some of these results are doubtful; see the notes after them.", "values": {"resistivity_300K_microohm_cm": null}, "structure": {"cell": {"a": 4.505, "c": 14.006}, "sites": [["Ti", "6c", 0, 0, 0.2107], ["Ta", "3a", 0, 0, 0], ["Mo", "6c", 0, 0, 0.407]], "relaxed_in": "r²SCAN", "starting_structure": "a calculated one from the Alexandria database"}, "ground_state": {"method": "r²SCAN", "program": "dft", "energy_above_hull_meV_per_atom": 0, "magnetic_order": "ferromagnetic", "kind_of_order_is_decided_in_this_method": false}, "notes_on_the_results": {"notes": ["No value is given. The ground state has moments, which a run in PBEsol didn't keep, and this calculation is of the crystal without them.", "The run's numbers follow all the same. They may be far off.", "By the Boltzmann equation, phonons give a perfect crystal 46.3 μΩ cm at 300 K, as the inverse of its mean conductivity. It is 49.2 in the plane of a and b, and 41.6 along c.", "Carriers, in r²SCAN: a plasma energy of 4.02 eV, 1.20 states per eV per atom at the Fermi level, and a root mean square speed of 0.29 × 10⁶ m/s. The plasma energy is a root mean square over directions. It is 3.97 in the plane of a and b, and 4.12 along c. The density of states is averaged over much less than 0.1 eV, and a mean over that range differs from it.", "Scattering: λ = 0.66, and λ_tr = 0.68 with each collision counted by how much it turns the current. Half of λ_tr comes from phonons under 21.6 meV. The lifetime, by Drude's formula, is 6.54 fs.", "In μΩ cm, the resistivity is 1207 λ_tr over the square of the plasma energy in eV, times 0.94 for how fully 300 K excites the phonons, and times 0.97 for the rest: the current favours the states that scatter least, and the bands change within kT of the Fermi level. With only the temperature and the phonons' excitation changed, as in Ziman's formula, it rises by 0.372% per K at 300 K, and falls to 6.03 μΩ cm at 77 K, where that formula errs high. Half of the resistivity at 77 K comes from phonons under 18.1 meV.", "The mean free path, weighted by the current, is 2.57 nm. That is so short that a real crystal's resistivity would begin to saturate, below this value. A square wire 8 nm wide along c, the best of three directions at right angles, would have 53.3 μΩ cm, if its walls scatter every electron diffusely. Wires in other directions may differ: in our two tests on cubic metals, they gave up to 7% more in NiAl, and about twice as much in ReO₃.", "By Drude's formula, the resistivity is scaled from the plasma energy on the Fermi surface's mesh to the converged one. The mean free path isn't scaled, and its change with the mesh isn't given. With an eighth of the points on the mesh for the Fermi surface, the resistivity comes out within 1%, and the wire's differs by under 1%. The full mesh's density of states is within 3% of the converged one. The phonons' own mesh wasn't refined. At q = (0, 0, 1.5) and q = (0.5, 0, 0.5) in the reciprocal axes of the cell that is given, where a distortion would double the primitive cell, the phonons are merely interpolated, so an instability there could be missed.", "The remaining notes are on the crystal's structure and ground state.", "The magnetic order is undecided, since the lowest states are too close to rank with confidence. DFT often gives a metal weak moments that the real one lacks, so this one's may not be real."]}, "run_times": {"this_property": ["r²SCAN single point, 2 runs (5 atoms): 4 s (100 k-points) and 11 s (11×11×11 k-mesh) on 4 vCPUs (Intel Xeon).", "r²SCAN relaxation (5 atoms, 448 k-points, 3 steps): 8 s on 4 vCPUs (Intel Xeon).", "r²SCAN DFPT electron–phonon coupling with its ground state, Boltzmann resistivity and Eliashberg equations (5 atoms, 432 k-points, 16-point q-mesh, 8,192-point fine k- and q-mesh): 28 min on 16 vCPUs (Intel Xeon).", "Together these used 7.5 vCPU-hours."]}}